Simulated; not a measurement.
{"formula": "CaCuBi", "space_group": "P6_3/mmc", "property": "orbital make-up of the electronic states", "method": {"name": "r²SCAN+rVV10, with Löwdin's projections of the states", "program": "our DFT code", "known_error": "In our tests on 61 crystals, our DFT code and VASP agreed within 0.05 eV on a centre and 1 point on a share nine times in ten, but another choice of orbitals often changes a share by 10 to 60% of itself, and typically moves a centre by 0.1 eV, or by 0.3 for an early metal's d and 0.7 for a metal's p."}, "notes": ["Our DFT code projects the states on free atoms' orbitals, made orthogonal by Löwdin's method, and our own script averages over energy, so counts and shares are approximate.", "A shell's centre is the mean energy of the middle 80% of its filled states, over all its element's atoms, and its marks are the means around their 10% and 90% points. Its count includes its share of the bonds, so a formally empty shell has one too.", "Energies are from the Fermi level, and states are counted down to −12 eV, or −17 for Bi 6s and Bi 6p. A shell may have gaps between its marks, so its centre is a mean and needn't be a level. Weight in a distant band can pull a mark far out, and the centre too.", "Densities of states are of both spins, and are converged to about 5%, except beside narrow peaks and in dips. Those at the Fermi level are averaged over about 0.1 eV, so beside a steep edge they take in its tail.", "The rest of the states lies in shells that aren't named, such as most elements' outer s, or in no orbital, as between the atoms. Most metals' empty p shells aren't projected on, so their neighbours' counts and shares take in part of that weight.", "The empty d shell of Ca is projected on for the shares, and not for the counts.", "The d shell of Ca is wide enough to take in part of the neighbours' states, so its weight at the Fermi level can be too high.", "These states are calculated without spin–orbit coupling, which would split Bi 6p."], "caution": "The crystal's structure or ground state is in some doubt; see the notes after the results.", "structure": {"cell": {"a": 4.537, "c": 8.201}, "sites": [["Ca", "2a", 0, 0, 0], ["Cu", "2c", "1/3", "2/3", 0.25], ["Bi", "2d", "1/3", "2/3", 0.75]], "relaxed_in": "r²SCAN+rVV10", "starting_structure": "a calculated one from the Materials Project"}, "values": {"filled_shells": {"Cu 3d": {"electrons_per_atom": 9.8, "centre_eV": -3.53, "lower_mark_eV": -4.2, "upper_mark_eV": -2.7}, "Bi 6s": {"electrons_per_atom": 1.8, "centre_eV": -11.86, "lower_mark_eV": -12.2, "upper_mark_eV": -9.0}, "Bi 6p": {"electrons_per_atom": 4.6, "centre_eV": -3.26, "lower_mark_eV": -5.5, "upper_mark_eV": -1.4}}, "states_at_the_fermi_level_per_eV_per_atom": 0.031, "mean_states_per_eV_per_atom_in_ranges_from_the_fermi_level": {"−1.5 to 0 eV": 0.18, "−0.3 to 0 eV": 0.015, "0 to 0.3 eV": 0.17, "0 to 1.5 eV": 0.48}, "shares_at_the_fermi_level_percent": {"Ca 3d": 46, "Bi 6p": 18, "Cu 3d": 9, "Bi 6s": 2, "the rest": 25}, "states_at_the_fermi_level_per_eV_per_atom_of_its_element": {"Ca 3d": 0.043, "Cu 3d": 0.008, "Bi 6s": 0.002, "Bi 6p": 0.017}}, "ground_state": {"method": "r²SCAN+rVV10", "program": "our DFT code", "energy_above_hull_meV_per_atom": 53, "magnetic_order": "none"}, "notes_on_the_results": {"notes": ["Within 1.5 eV of the Fermi level the density of states, per eV and atom and averaged over about 0.1 eV, is highest (0.98) at the lower end of that range. Within 1.5 eV of the Fermi level it is lowest (0.014) at −0.10 eV.", "The remaining notes are on the crystal's structure and ground state.", "The ground state's bands, in r²SCAN+rVV10, touch or overlap only slightly, and that functional can close a real gap.", "Spin–orbit coupling takes the ground state's density of states at the Fermi level from 0.03 to 0.06 per eV per atom."]}, "run_times": {"this_property": ["Our DFT code, r²SCAN+rVV10 single point with density of states, 2 runs (6 atoms, 405 k-points, 2,312-point k-mesh for the density of states): 8 to 9 s each on 16 vCPUs (AMD EPYC).", "Of these, the runs added for the analysis of the shells (methods run: r²SCAN+rVV10) used 2.1 vCPU-minutes.", "Of these, the runs added for the analysis of the Fermi level (methods run: r²SCAN+rVV10) used 2.4 vCPU-minutes.", "A calculation may also rest on runs that weren't added for it."]}}